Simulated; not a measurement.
{"formula": "MgBeSe2", "space_group": "I-42d", "property": "relaxed structure and formation energy", "method": {"name": "r²SCAN", "program": "dft", "known_error": "On compounds other than oxides and halides in our tests, it missed measured formation enthalpies by 0.06 eV per atom and volumes by 1.6% on average. Its competing phases and elements may have used any of our builds. Put on one zero, their energies agreed within 0.13 meV per atom in nine of ten, but about one magnetic run in fifty ended in another state."}, "notes": ["A learned potential took the relaxation's first steps, and DFT finished it. No distortion of lower symmetry was looked for, except any that an order of spins or orbitals brings, so the crystal may be unstable against one.", "The hull is built from a list of measured and predicted phases of these elements, in the same method. Most of those were relaxed by a learned potential and then loosely by DFT, which in a few left the potential's cell as it was.", "The formation energy is relative to hcp Mg, hcp Be and trigonal Se.", "Our list of phases has no other structure of this formula, so none was compared.", "The gap in r²SCAN is typically 20 to 30% too narrow, by our tests."], "values": {"formation_energy_eV_per_atom": -1.162, "energy_above_hull_meV_per_atom": 44, "cohesive_energy_eV_per_atom": 3.8, "band_gap_eV": 3.26, "gap_is_direct": true, "least_direct_gap_eV": 3.26, "density_g_per_cm3": 3.72, "volume_Å3_per_atom": 21.34, "magnetic_order": "none", "dimensions_of_bonding": 3, "is_polar": false, "nearest_neighbours_Å": {"Be–Se": 2.26, "Mg–Se": 2.57}, "neighbours": {"Mg": "4 Se at 2.57 Å [MgSe₄ tetrahedron, angles 106 to 117°]", "Be": "4 Se at 2.26 Å [BeSe₄ tetrahedron]", "Se": "2 Be at 2.26 Å (119° apart) and 2 Mg at 2.57 Å"}, "shortest_distances_of_other_pairs_Å": {"Mg–Mg": 3.89, "Mg–Be": 3.89, "Be–Be": 3.89}, "lowest_mixture_of_other_formulas": [{"formula": "BeSe", "space_group": "F-43m", "share_of_atoms": 0.5, "formation_energy_eV_per_atom": -0.939, "structure_is_from": "the Materials Project"}, {"formula": "MgSe", "space_group": "P6_3mc", "share_of_atoms": 0.5, "formation_energy_eV_per_atom": -1.473, "structure_is_from": "the Materials Project"}], "energy_above_that_mixture_meV_per_atom": 44}, "structure": {"cell": {"a": 5.644, "c": 10.715}, "sites": [["Mg", "4a", 0, 0, 0], ["Be", "4b", 0, 0, 0.5], ["Se", "8d", 0.2962, 0.25, 0.125]], "relaxed_in": "r²SCAN", "before_relaxation": {"source": "a calculated one from the Alexandria database", "space_group": "I-42d", "cell": {"a": 5.685, "c": 10.751}, "sites": [["Mg", "4a", 0, 0, 0], ["Be", "4b", 0, 0, 0.5], ["Se", "8d", 0.2981, 0.25, 0.125]]}}, "notes_on_the_results": {"notes": ["Through its 4 Se, Mg shares corners with 4 Mg (Mg–Se–Mg 99°) and 8 Be. Through its 4 Se, Be shares corners with 8 Mg and 4 Be (Be–Se–Be 119°).", "The MgSe in the mixture lies 11 meV per atom below a measured form, which is in space group Fm-3m (COD 9008673).", "No moments survive from a start with parallel spins.", "The band gap is direct, at Γ."]}, "run_times": {"relaxation_and_ground_state": ["The learned potential PET-MAD, first guess at the structure, which DFT may not use (8 atoms): 11 s on 4 vCPUs (AMD EPYC).", "r²SCAN single point, 2 runs (8 atoms): 9 s (75 k-points, spin-polarised) and 10 s (245 k-points) on 4 vCPUs (Intel Xeon).", "r²SCAN relaxation (8 atoms, 75 k-points, 4 steps): 8 s on 4 vCPUs (AMD EPYC).", "r²SCAN single point with band energies, 2 runs (8 atoms, 75 k-points): 5 s (bands at 3 k-points) and 10 s (bands at 38 k-points) on 4 vCPUs (Intel Xeon).", "Together these used 3.5 vCPU-minutes."]}}